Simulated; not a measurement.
{"formula": "LaNiBN", "space_group": "P4/nmm", "property": "dilute substitutional solute", "of": {"solute": "Al"}, "method": {"name": "r²SCAN supercell, relaxed in a fixed cell and corrected for its strain", "program": "dft", "known_error": "In pure non-magnetic metals, plain r²SCAN missed 22 measured heats of solution by 0.13 eV on average and up to 0.5, 32 changes of volume by 0.6 Å³ and up to 3.8, with transition metals' the worst, and 18 bindings with a vacancy by 0.07 eV and up to 0.2, and all three heats at saturation were 0.3 to 0.7 eV too high; no compound was checked."}, "notes": ["One atom of Al took the place of one of B or Ni or N or La in a supercell of 64 atoms that repeats every 10.5 Å, and the atoms were relaxed in the fixed cell. Each of four unlike sites was calculated."], "structure": {"origin_choice": 2, "cell": {"a": 3.736, "c": 7.437}, "sites": [["La", "2c", 0.25, 0.25, 0.3231], ["Ni", "2a", 0.75, 0.25, 0], ["B", "2c", 0.25, 0.25, 0.8589], ["N", "2c", 0.25, 0.25, 0.6645]], "relaxed_in": "r²SCAN", "starting_structure": "a calculated one from the Materials Project"}, "values": {"replaces": "B", "heat_of_solution_from_its_element_eV": 0.12, "chemical_potential_of_the_replaced_atom_for_that_heat_from_its_element_eV": -0.64, "heat_of_solution_at_saturation_eV": 1.21, "change_of_volume_Å3_per_solute_atom": 12.1}, "ground_state": {"method": "r²SCAN", "program": "dft", "energy_above_hull_meV_per_atom": 4, "magnetic_order": "none"}, "notes_on_the_results": {"notes": ["Its heat of solution on B is 0.12 eV, counted from fcc Al (space group Fm-3m). That is for the growth of the host that favours the solute most, with a chemical potential, counted from the element at 0 K, of −0.64 eV for B, in equilibrium with solid LaNi₃B from the Materials Project, solid La₂NiB₁₀ (structure by analogy) and solid LaNi₁₂B₆ from the Materials Project. The heat would be 0.26 eV on Ni, 2.74 eV on N and 3.32 eV on La, in the growth that favours each. At saturation the heat on B is 1.21 eV, with chemical potentials, counted from the elements at 0 K, of −1.09 eV for Al and −0.64 eV for B, in equilibrium with solid LaNi₃B from the Materials Project, solid La₂NiB₁₀ (structure by analogy), solid LaNi₁₂B₆ from the Materials Project and solid NiAl from the Materials Project. That heat depends on how stable solid La₂NiB₁₀ really is, for which only a predicted structure was used. The higher the heat at saturation, the less dissolves.", "With the Al on B, relaxing moves the nearest atom, N, by 0.14 Å outwards. The Al ends 0.27 Å off the site, and as nearest neighbours has 1 N at 1.85 Å. By the cell's stress and the host's bulk modulus, each atom of Al would swell the crystal by 12.1 Å³, or 93% of a mean atom's volume. For the fixed cell's strain, 0.06 eV has been taken off its energy there. For a large misfit, larger cells changed the heats by up to 0.2 eV in our three tests, and may change them by more. This state has no moments, and no run started with one on the solute.", "On Ni the Al would change the volume by +6.3 Å³, and has 4 B at 2.21 Å and 4 Ni at 2.61 Å. On N it would change the volume by +18.3 Å³, ends 0.58 Å off the site, and has 1 B at 2.01 Å. On La it would change the volume by +1.9 Å³, ends 1.06 Å off the site, and has 4 Ni at 2.32 Å and 5 B at 2.49 to 2.52 Å.", "No site between the atoms was calculated. Each cell was relaxed again after the Al had been pushed 0.3 Å off its place, so that no symmetry could hold it. That gained no more than 0.02 eV. A lower form may still have been missed. Zero-point motion and the entropy of vibrations are left out."]}, "run_times": {"this_property": ["Choice of a supercell: 3 s on 16 vCPUs (AMD EPYC).", "r²SCAN single point, 3 runs (8 atoms, 1,536 k-points): 18 to 19 s each on 4 vCPUs, summing to 55 s.", "r²SCAN single point, 9 runs (64 atoms): from 35 s (3×3×3 k-mesh, spin-polarised) to 1.9 min (192 k-points) on 16 vCPUs (AMD EPYC), summing to 11 min.", "r²SCAN relaxation in a fixed cell, 12 runs (64 atoms, 3×3×3 k-mesh): from 35 s (5 steps) to 2.1 min (7 steps) on 16 vCPUs (AMD EPYC), summing to 14 min.", "Together these used 6.7 vCPU-hours.", "Its runs, timed or not, include those on the perfect crystal, but not any shared ones behind its elements' energies and its competing phases."]}}